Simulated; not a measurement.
{"formula": "Na2CuH3", "space_group": "Cmce", "property": "point defect", "of": {"defect": "interstitial Cu"}, "method": {"name": "r²SCAN supercell at one k-point, searched from several starting structures in PBEsol, corrected for its size, and set against HSE06's band edges", "program": "VASP 6.6.1, with our DFT code for the band edges and the permittivity, and pydefect 0.10.1 for the correction"}, "notes": ["Charges from +3 to −1 were calculated, in a supercell of 96 atoms whose images lie 10.1 Å apart. There, at one mean-value k-point, away from Γ, VASP relaxed ten defect structures with PBEsol, and then, with r²SCAN, the best at each charge that the defect held. A relaxation stops, often at its first step in the second functional, once it is predicted to gain under 4 meV more in the first or 8 meV in the second, and that gain is counted. One that runs out of steps may have up to 50 meV left. The size correction (after Kumagai and Oba) uses a static permittivity of 9.9 to 12.4 by axis.", "Where Cu has a partly filled d or f shell, its levels are less sure, since r²SCAN misplaces such a shell.", "Only its likeliest places were calculated, so a lower one may have been missed. Only the nearest neighbours are listed, so longer bonds may be left out. HSE06 often makes so wide a gap too narrow, by a few tenths of an eV or, in the widest, by over 2 eV, so levels may lie further from one edge or both than is given, and one just inside the true gap may be missed. The edges' error also passes into the formation energies of charged states, and of those with a shallow or localised carrier.", "The remaining notes are on the crystal's structure and ground state.", "The gap in r²SCAN is typically 20 to 30% too narrow, by our tests."], "caution": "Some of these results are doubtful; see the notes after them.", "structure": {"cell": {"a": 5.058, "b": 9.865, "c": 11.423}, "sites": [["Na", "8f", 0, 0.0472, 0.1527], ["Na", "8f", 0, 0.1508, 0.5708], ["Cu", "8f", 0, 0.2462, 0.3298], ["H", "8e", 0.25, 0.303, 0.25], ["H", "8f", 0, 0.0868, 0.366], ["H", "8f", 0, 0.1553, 0.9456]], "relaxed_in": "r²SCAN", "starting_structure": "a guess, made by putting other elements into another crystal's structure, and relaxing or resizing it with learned potentials"}, "values": {"host_band_gap_eV": 3.65, "stable_charges": [1, -1], "transition_levels": [{"charges": "+1/-1", "above_valence_band_eV": 2.66, "below_conduction_band_eV": 0.98}], "formation_energy_with_fermi_level_at_valence_band_top_eV": {"+1": 0.09, "0": 3.43, "-1": 5.41}, "formation_energy_with_fermi_level_in_mid_gap_eV": 1.91, "growth_for_these_energies": {"chemical_potentials_from_elements_at_0_K_eV": {"Cu": 0.0}, "in_equilibrium_with": ["elemental Cu", "solid NaH from the Materials Project"]}}, "ground_state": {"method": "r²SCAN", "program": "our DFT code", "energy_above_hull_meV_per_atom": 0, "magnetic_order": "none"}, "notes_on_the_results": {"notes": ["Aligned by the mean electrostatic potential, HSE06's valence-band top lies 0.68 eV below r²SCAN's, and its conduction-band bottom 0.06 eV above r²SCAN's, whose gap is 2.90 eV with the supercell's settings. Unless it is said below, a deep level stays put while those edges move, so its depth changes by that edge's shift.", "The level (+1/−1) takes more than one electron at once (negative U), and there the charge 0 lies 0.68 eV higher.", "At a charge of +1, it has 4 H at 1.70 to 1.74 Å, and 4 H atoms have moved 0.6 to 0.8 Å towards it. At a charge of −1, it has 3 H at 1.51 to 1.70 Å, and 2 H atoms have moved 1.5 to 1.6 Å off their sites.", "By these energies the crystal can't form from H₂ at 1000 K and 1 bar (−0.71 eV for H), so the growth that needs the least of that gas is taken, whether or not it is the best.", "The remaining notes are on the crystal's structure and ground state.", "Learned potentials relaxed some other structures of this formula and put them higher, and DFT didn't calculate them, so one may still be lower."], "on_the_method": {"known_error": "This sort of defect wasn't checked systematically, but donors' levels deeper than 0.1 eV were 0.4 eV from measured ones on average, and anion vacancies' 0.6 eV; formation energies were 0.5 eV off for Schottky and Frenkel pairs, nearly all in halides, and a like calculation of neutral oxygen vacancies was 0.8 eV off."}}, "run_times": {"this_property": ["Our DFT code, r²SCAN single point (24 atoms, 30 k-points): 9 s on 4 vCPUs (Intel Xeon).", "Our DFT code, HSE06 single point with band energies (24 atoms, 30 k-points, bands at 2 k-points): 54 s on 16 vCPUs (AMD EPYC).", "Our DFT code, r²SCAN single point with band energies (24 atoms, 108 k-points, bands at 4 k-points): 18 s on 4 vCPUs (Intel Xeon).", "Our DFT code, r²SCAN DFPT Γ-point phonons, permittivity and Born charges with their ground state (24 atoms, 81 k-points, further k-points of its own for the field's response): 84 s on 16 vCPUs (Intel Xeon).", "pydefect, finite-size charge corrections, 10 runs: 2 s each on 4 vCPUs (AMD EPYC), summing to 20 s.", "Its runs, timed or not, include those on the perfect crystal, and any on an element, but not those behind its hull of competing phases."]}}